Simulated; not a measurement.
{"formula": "Zr3SiO8", "space_group": "I-42m", "property": "point defect", "of": {"defect": "O vacancy", "site": ["O", "8i", 0.201, 0.201, 0.4161]}, "method": {"name": "HSE06 supercell at one k-point, with the atoms held where r²SCAN left them after a search in PBEsol, and corrected for its size", "program": "VASP 6.6.1, with our DFT code for the band gap and the permittivities, and pydefect 0.10.1 for the correction", "known_error": "Seven anion vacancies' levels were 0.5 eV from measured ones on average."}, "notes": ["The remaining notes are on the crystal's structure and ground state.", "The gap in r²SCAN is typically 20 to 30% too narrow, by our tests."], "caution": "Some of these results are doubtful; see the notes after them.", "structure": {"cell": {"a": 4.966, "c": 10.455}, "sites": [["Zr", "2a", 0, 0, 0], ["Zr", "4d", 0, 0.5, 0.25], ["Si", "2b", 0, 0, 0.5], ["O", "8i", 0.1893, 0.1893, 0.1613], ["O", "8i", 0.201, 0.201, 0.4161]], "relaxed_in": "r²SCAN", "starting_structure": "a calculated one from the Open Quantum Materials Database"}, "values": {"host_band_gap_eV": 5.66, "stable_charges": [2, 0, -1], "transition_levels": [{"charges": "+2/0", "above_valence_band_eV": 4.06, "below_conduction_band_eV": 1.59}, {"charges": "0/-1", "above_valence_band_eV": 5.13, "below_conduction_band_eV": 0.52}]}, "ground_state": {"method": "r²SCAN", "program": "our DFT code", "energy_above_hull_meV_per_atom": 47, "magnetic_order": "none"}, "notes_on_the_results": {"notes": ["Charges from +2 to −2 were calculated, in a supercell of 96 atoms whose images lie 9.9 Å apart. There, at one mean-value k-point, away from Γ, VASP relaxed ten defect structures with PBEsol, and then, with r²SCAN, the best at each charge that the defect held. A relaxation stops, often at its first step in the second functional, once it is predicted to gain under 4 meV more in the first or 8 meV in the second, and that gain is counted. One that runs out of steps may have up to 50 meV left. The size correction (after Kumagai and Oba) uses a static permittivity of 16 to 24 by axis. Of two sites it is on the one that is lowest at a charge of +2, by 0.73 eV in PBEsol. Its other charges were started only there, and on another site its levels may differ.", "VASP then ran HSE06 on five of the defect's structures and on the perfect cell, with the atoms held. Those are the states that were stable in r²SCAN or might become so, and the hybrid hasn't tested any other charge. The valence-band top is the perfect cell's highest level, moved by r²SCAN's step from its k-point to the true top, and the gap of 5.7 eV is HSE06's by our DFT code.", "As the Fermi level rises through the gap, the defect's charge goes from +2 to 0, then −1. (+2/0) lies 4.06 eV above the valence-band top and 1.59 eV below the conduction-band bottom. It takes more than one electron at once (negative U), and there the charge +1 lies 0.40 eV higher. (0/−1) lies 5.13 eV above the valence-band top and 0.52 eV below the conduction-band bottom.", "Counting from the valence-band top, the study from r²SCAN's energies, in the same gap, has (+2/0) at 3.98 eV; (0/−1) at 5.07 eV; (−1/−2) at 5.46 eV.", "At a charge of +2, its nearest Si (at first 1.66 Å away) moves about 0.85 Å outwards. At a charge of 0, its nearest Si (at first 1.66 Å away) moves about 0.2 Å inwards. At a charge of −1, with one unpaired electron and 67% of the atoms' spin on one Zr, its nearest Si (at first 1.66 Å away) moves about 0.15 Å inwards.", "In the study in r²SCAN, the last electron at a charge of −1 is bound hardly more deeply, if at all, than one that traps itself in the perfect crystal, which gains 0.57 eV with its self-interaction avoided. So it may belong or pass to the host, and that charge may not be stable. HSE06 often makes so wide a gap too narrow, by a few tenths of an eV or, in the widest, by over 2 eV, so levels may lie further from one edge or both than is given, and one just inside the true gap may be missed."]}, "run_times": {"this_property": ["Our DFT code, r²SCAN single point (12 atoms, 75 k-points): 5 s on 4 vCPUs (Intel Xeon 6975P-C).", "Our DFT code, HSE06 single point with band energies (12 atoms, 75 k-points, bands at 4 k-points): 84 s on 16 vCPUs (AMD EPYC).", "Our DFT code, r²SCAN single point with band energies (12 atoms, 147 k-points, bands at 4 k-points): 6 s on 4 vCPUs (Intel Xeon 6975P-C).", "Our DFT code, r²SCAN DFPT Γ-point phonons, permittivity and Born charges with their ground state (12 atoms, 75 k-points, further k-points of its own for the field's response): 13 s on 16 vCPUs (AMD EPYC).", "pydefect, finite-size charge corrections, 17 runs: 2 to 3 s each on 4 vCPUs (AMD EPYC), summing to 45 s.", "Its runs, timed or not, include those on the perfect crystal, and the semilocal search for the defect's structures."]}}